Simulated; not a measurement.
{"step": "Hf(N(CH3)2)(NH3)* → Hf(HN(CH3)2)(NH2)*", "face": "HfN(100)", "about": "Part of a network of reactions for the thermal atomic layer deposition of HfN on itself. The slab was cut from the crystal at rev-vdW-DF2's lattice (a = 4.529 Å), and is 6.9 Å thick, with its lowest 50% of atoms held and Hf and N outermost. In rev-vdW-DF2 it had the lowest surface energy of 6 endings with the film's own formula, of 6 low-index faces that aren't polar, each in its smallest cell. In rev-vdW-DF2's tests of this slab with Cl, CO and an adatom, a finer k-mesh than the energies' moved an energy of adsorption by up to 0.02 eV (1.1%), a wider cell (where the site was the same) by 0.01 eV (0.6%), and more held layers by 0.07 eV (3.0%), where the percentages are of those energies' mean size. Its low work function can bring the program's warning of density in the vacuum, but 7.5 Å more vacuum moved the energies of NH₃, NH₂ and Br by at most 0.001 eV (0.1% of their binding). Vibrations are taken on a rigid slab, so by the reduced mass the stretch of a bond to one of its N, other than H's, can be a quarter or more too low.", "method": "Plane-wave PAW DFT in our DFT code. rev-vdW-DF2 made the structures and vibrations, from starts that learned potentials proposed, and r²SCAN+rVV10, optB88-vdW and RPBE are single points on those structures. optB88-vdW is close kin to rev-vdW-DF2, so their agreement shows little, and RPBE has no dispersion, so it binds large fragments too weakly. A star marks what is adsorbed. Each fragment is alone in its cell on a clean face, where a film that grows is crowded and rough. Energies are electronic, with no zero-point energy unless they say so. The slab is Hf40N40, with its lowest 40 atoms held, in a cell of 1.03 nm² by 25 Å, with a dipole correction. Its k-mesh is 2×2 shifted for structures and 3×3 for energies, which are extrapolated from a Gaussian smearing of 0.2 eV. Each energy had a search for lower electronic states. rev-vdW-DF2's also tested for a magnet, and the other methods have spin only where it found one. Wavenumbers are with the slab held still, so by the reduced mass the stretch of a bond to one of its atoms is too low, by up to about half where that atom is much the lighter. Reactants and products are each at their lowest found, and apart, from runs that aren't among those timed here. Atoms count as bonded within 1.22 times the sum of their covalent radii plus 0.1 Å, and hollows of different stacking aren't told apart.", "search": "The learned potential PET-MAD began 18 scans and 40 guesses with the bonds half made, and refined the lowest, which it also tried at 24 other places. Another learned potential climbed from 32 copies of the lowest tops. DFT tried 1 of the lowest paths, and a lower one may exist. Moves between sites and conformers are taken to be faster than the step. One calculator jumped between all these structures, which is the likely cause of any warning on its trajectory's energy.", "known_errors": ["Against 15 barriers of small molecules on Ru, Rh, Ir and NiAl, derived from measurements (three are those of functionals that match molecular beams, one of them RPBE), the mean absolute error was 0.41 eV (46% of the mean size) in rev-vdW-DF2, 0.50 (55%) in r²SCAN+rVV10, 0.35 (39%) in optB88-vdW and 0.16 (18%) in RPBE. On average rev-vdW-DF2 put the 7 from the gas 0.56 eV (77%) too low, the 5 splittings on the surface 0.29 eV (31%) too low and the 3 recombinations 0.28 eV (22%) too high. In rev-vdW-DF2, 29 differences between them of over 0.2 eV (0.87 on average) were 58% off, and 86% had the right sign. So rev-vdW-DF2 missed our pass mark (0.2 eV and 25%, with differences under 50% off and 85% right in sign). RPBE met it. Trends between faces are barely tested. No measured case had a halogen, a precursor or a large ligand, or was on Mo or a silicide.", "In all 26 whole reactions that were checked against tabulated enthalpies (of metal halides, carbonyls and RuO₄), all four methods put the way from the gaseous precursor to the film too far uphill, by a mean 1.6 to 1.9 eV a molecule (47% to 57% of the mean size). Their spread doesn't show this error, and how it's shared among the steps is unknown.", "A random 162 steps were searched again on PET-MAD alone, about three times as hard and from another seed. In rev-vdW-DF2 its top was over 0.1 eV lower (about 14% of a typical barrier) in 24, and that much higher in 11. Only 10 of the lower ones were converged saddles that lead to the products, and those were at most 0.5 eV lower.", "As a test of the program alone, VASP made r²SCAN+rVV10 single points on the same structures for 1099 steps of smaller fragments without spin. Its barriers differed from our DFT code's by a mean 0.004 eV (0.6% of their mean size), and by at most 0.03."], "outcome": "The top is a saddle that was converged on DFT's forces, with a negative curvature along its mode. DFT relaxations from its two sides gave the structures before and after it. Those could stop at 0.05 eV/Å, so either may be a shelf and no true minimum.", "top_above_the_reactants_eV": {"rev-vdW-DF2": 1.1, "r²SCAN+rVV10": 0.96, "optB88-vdW": 1.08, "RPBE": 1.11, "range": "0.15 eV, 14% of their mean size (0.14 eV without RPBE)"}, "reaction_energy_eV": {"rev-vdW-DF2": -0.1, "r²SCAN+rVV10": -0.11, "optB88-vdW": -0.09, "RPBE": -0.35, "range": "0.26 eV, 160% of their mean size (0.02 eV without RPBE)", "signs": "agree"}, "rates": {"about": "By transition-state theory, at kT/h over the highest in free energy of the top and the two sides, with no tunnelling, diffusion or count of equivalent paths. Where two fragments meet, a constant is per site, and is to be multiplied by both coverages. The adsorbate's atoms vibrate harmonically on a rigid slab, with imaginary modes and those under 50 cm⁻¹ raised to that, which understates the entropy of what is loosely bound.", "°C": [200, 300, 400], "forward": {"rev-vdW-DF2_zero_point_change_to_the_top_eV": -0.1, "rev-vdW-DF2_prefactor_over_the_top_at_300_°C_per_s": "6.1e+11", "log10_rate_constant_per_s": {"rev-vdW-DF2": [1.1, 3.0, 4.3], "r²SCAN+rVV10": [2.6, 4.2, 5.4], "optB88-vdW": [1.4, 3.2, 4.5], "RPBE": [1.1, 3.0, 4.3], "range": [1.5, 1.2, 1.1], "range_without_RPBE": [1.5, 1.2, 1.1]}}, "backward": {"rev-vdW-DF2_zero_point_change_to_the_top_eV": -0.14, "rev-vdW-DF2_prefactor_over_the_top_at_300_°C_per_s": "1.0e+12", "log10_rate_constant_per_s": {"rev-vdW-DF2": [0.7, 2.7, 4.1], "r²SCAN+rVV10": [2.1, 3.9, 5.1], "optB88-vdW": [1.0, 3.0, 4.3], "RPBE": [-2.0, 0.5, 2.2], "range": [4.1, 3.4, 2.9], "range_without_RPBE": [1.4, 1.2, 1.0]}}}, "in_rev-vdW-DF2": {"apart": {"Hf(N(CH3)2)(NH3)*": "Hf to 4 Hf and 1 N; N to 1 Hf", "Hf(HN(CH3)2)(NH2)*": "Hf to 4 Hf and 1 N; N to 1 Hf"}, "along_the_path": {"before": {"eV_against_the_top_on_the_structures_mesh": -1.08, "parting_N11–H12_Å": 1.03, "forming_N6–H12_Å": 4.0, "bonded": "Hf to 4 Hf and 1 N; N to 1 Hf"}, "top": {"eV_against_the_top_on_the_structures_mesh": 0.0, "parting_N11–H12_Å": 1.27, "forming_N6–H12_Å": 1.37, "bonded": "Hf to 4 Hf and 1 N; N to 1 Hf"}, "after": {"eV_against_the_top_on_the_structures_mesh": -0.4, "parting_N11–H12_Å": 2.05, "forming_N6–H12_Å": 1.05, "bonded": "Hf to 4 Hf and 1 N; N to 1 Hf"}}, "at_the_top": {"bonds_to_the_slab_Å": {"Hf1–N(s)": [2.11], "Hf1–Hf(s)": [3.03, 3.1, 3.1, 3.16], "N6–Hf(s)": [2.39]}, "own_bonds_Å": {"C2–N6": 1.47, "N6–C7": 1.47, "Hf1–N11": 2.23, "N11–H12": 1.27}, "bader_charge_e": -0.1, "bader_charges_e": {"Hf1": 0.69, "C2": 0.29, "N6": -1.13, "C7": 0.29, "N11": -1.26}, "work_function_eV": {"clean": 2.87, "with_it": 2.49}, "d_band_centre_of_the_bonded_atoms_when_clean_eV": 1.44, "moment_of_the_cell_μB": 1.08, "largest_move_of_a_slab_atom_Å": 0.2, "wavenumbers_cm-1": "1110i 53 76 78 81 86 148 154 206 221 264 282 290 388 411 432 478 566 647 881 1017 1041 1090 1108 1191 1349 1381 1412 1424 1435 1449 1457 1598 1607 2753 2766 2868 2871 2974 2978 3371 3456", "structure_Å": "Hf1 0.00 0.00 2.05; C2 -0.56 -3.82 2.79; H3 -0.67 -4.03 3.88; H4 -0.94 -4.74 2.28; H5 0.51 -3.69 2.56; N6 -1.31 -2.63 2.39; C7 -2.71 -2.75 2.80; H8 -3.22 -3.60 2.28; H9 -2.81 -2.95 3.88; H10 -3.25 -1.81 2.57; N11 -0.41 -0.82 4.09; H12 -0.87 -1.75 3.35; H13 -1.14 -0.44 4.69; H14 0.34 -1.17 4.69; Hf(s) 1.99 -1.17 -0.03; Hf(s) -1.09 -2.18 0.05; Hf(s) 0.98 1.95 -0.05; Hf(s) -2.12 0.89 -0.03; N(s) -0.06 -0.12 -0.06"}}, "notes": ["Past the top further bonds part, to give Hf(NH2)* + HN(CH3)2*, so the path doesn't end at the equation's products, and any backward rate follows only from detailed balance."], "run_times": ["a search for a fragment's poses with the learned potential PET-MAD (94 atoms): 937 s on 16 vCPUs (Intel Xeon).", "a search for a step's saddles with the learned potential PET-MAD (94 atoms): 1,680 s on 16 vCPUs (AMD EPYC).", "rev-vdW-DF2 search for a saddle and its ends in our DFT code, with the learned potential PET-MAD choosing the steps (94 atoms): 1,322 s on 16 vCPUs (AMD EPYC).", "rev-vdW-DF2 relaxation of a slab in our DFT code (80 atoms): 41 s on 16 vCPUs (AMD EPYC).", "rev-vdW-DF2 single point on a slab in our DFT code, with a search for lower electronic states, 3 runs (80 to 94 atoms): 50 to 1,762 s each on 16 vCPUs (AMD EPYC, Intel Xeon).", "r²SCAN+rVV10 single point on a slab in our DFT code, with a search for lower electronic states, 2 runs (80 to 94 atoms): 185 to 4,969 s each on 16 vCPUs (AMD EPYC, Intel Xeon).", "optB88-vdW single point on a slab in our DFT code, with a search for lower electronic states, 2 runs (80 to 94 atoms): 68 to 512 s each on 16 vCPUs (AMD EPYC).", "RPBE single point on a slab in our DFT code, with a search for lower electronic states, 2 runs (80 to 94 atoms): 60 to 332 s each on 16 vCPUs (AMD EPYC).", "searches for saddles and their ends with a learned potential, and not DFT (94 atoms): 14 s on one shared H100.", "rev-vdW-DF2 force constants of an adsorbate by finite differences in our DFT code, 3 runs (94 atoms): 1,360 to 2,441 s each on 16 vCPUs (Intel Xeon)."]}